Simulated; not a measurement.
{"formula": "CuNb2O6", "space_group": "P2_1/c", "property": "band gap and magnetic moments under pressure", "method": {"name": "r²SCAN, from cells of slightly less and more volume with the shape and atoms relaxed, at 0 K", "program": "dft", "known_error": "In our tests of r²SCAN on nine mostly stiff crystals without moments, the gap's dE/d ln V was on average 1.0 eV from the measured one and its dE/dP 7 meV per GPa, though a soft crystal's error per GPa can be many times that, and those tests say nothing of a magnet's slopes."}, "notes": ["The remaining notes are on the crystal's structure and ground state.", "r²SCAN can choose the wrong magnetic order, or give one to a crystal that really has none."], "caution": "The crystal's structure or ground state is in some doubt; see the notes after the results.", "structure": {"cell": {"a": 4.999, "b": 14.221, "c": 5.786, "beta": 92.35}, "sites": [["Cu", "4e", 0.2497, 0.0023, 0.1537], ["Nb", "4e", 0.2372, 0.6584, 0.2084], ["Nb", "4e", 0.2707, 0.1623, 0.6517], ["O", "4e", 0.0511, 0.5987, 0.9321], ["O", "4e", 0.073, 0.5773, 0.4068], ["O", "4e", 0.0978, 0.246, 0.3452], ["O", "4e", 0.4012, 0.7449, 0.9133], ["O", "4e", 0.4443, 0.0789, 0.8397], ["O", "4e", 0.4363, 0.0967, 0.3562]], "relaxed_in": "r²SCAN", "starting_structure": "a measured one from the Crystallography Open Database"}, "values": {"gap_slope_with_pressure_meV_per_GPa": -43.3, "gap_slope_with_log_volume_eV": 5.0, "least_direct_gap_slope_with_log_volume_eV": 4.84, "log_moment_slope_with_log_volume": 0.07, "hydrostatic_bulk_modulus_GPa": 116}, "ground_state": {"method": "r²SCAN", "program": "dft", "energy_above_hull_meV_per_atom": 2, "band_gap_eV": 1.27, "magnetic_order": "antiferromagnetic"}, "notes_on_the_results": {"notes": ["With 2% less and more volume (steps of 0.02 in ln V), and the shape and atoms relaxed, in the same magnetic order, the pressure changes by +2.55 and −2.07 GPa, which is a bulk modulus of 116 GPa. Each 1% of volume changes a by 0.20%, b by 0.35% and c by 0.45%, and the angles too.", "The r²SCAN gap changes by −105 meV when squeezed and by +95 meV when stretched, so dE/d ln V is 5.00 eV and dE/dP is −43.3 meV per GPa.", "The least direct gap changes by −99 meV when squeezed and by +94 meV when stretched, so its dE/d ln V is 4.84 eV and its dE/dP is −41.9 meV per GPa.", "The integral of the spin density's size, which is 0.12 μB per atom, changes by −0.13% when squeezed and by +0.16% when stretched, so d ln m/d ln V is 0.07.", "The remaining notes are on the crystal's structure and ground state.", "Without a U, the gap in r²SCAN of a compound with moments on an open d shell can be several times too narrow."]}, "run_times": {"this_property": ["r²SCAN relaxation in a fixed cell, 9 runs (72 atoms, 48 k-points, spin-polarised): from 1.7 min (4 steps) to 3.6 min (6 steps) on 16 vCPUs (AMD EPYC), summing to 23 min.", "r²SCAN single point with band energies, 3 runs (72 atoms, 48 k-points, bands at 32 k-points, spin-polarised): 88 s to 1.7 min each on 16 vCPUs (AMD EPYC), summing to 4.7 min.", "Together these used 7.5 vCPU-hours."]}}